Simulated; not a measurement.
{"formula": "C13H16O2", "space_group": "P2_1", "property": "refractive index and optical absorption", "method": {"name": "r²SCAN+rVV10 by independent particles, moved to HSE06's gap, without excitons, local fields, phonons or spin–orbit coupling", "program": "dft", "known_error": "In our tests on three crystals of molecules or rare-gas atoms the refractive index was 6 to 9% too high, partly because their relaxed cells are denser than the measured ones."}, "notes": ["Local fields, which are strong in a molecule or a molecular ion, would lower the index most along its bonds, and can halve the birefringence, though they hardly changed a carbonate's.", "The onsets rest on HSE06's gap, which is too narrow in such crystals, and leave out excitons, which lower a real edge and so take back much of that error, or reverse it. In our two tests, that gap lay 0.3 and 0.4 eV above the measured edge of absorption.", "The remaining notes are on the crystal's structure and ground state.", "In a crystal of molecules, the gap in r²SCAN+rVV10 was typically 35 to 45% narrower than by G₀W₀ in our tests."], "caution": "Some of these results are doubtful; see the notes after them.", "structure": {"cell": {"a": 6.62, "b": 11.864, "c": 6.825, "beta": 109.35}, "sites": [["C", "2a", 0.0098, 0, 0.2537], ["C", "2a", 0.0217, 0.9708, 0.0499], ["C", "2a", 0.1171, 0.5132, 0.126], ["C", "2a", 0.1594, 0.584, 0.7385], ["C", "2a", 0.2261, 0.6632, 0.9244], ["C", "2a", 0.2869, 0.5957, 0.13], ["C", "2a", 0.3199, 0.3028, 0.5355], ["C", "2a", 0.3473, 0.6793, 0.3117], ["C", "2a", 0.3479, 0.1428, 0.8093], ["C", "2a", 0.3779, 0.1852, 0.0293], ["C", "2a", 0.4079, 0.7448, 0.9269], ["C", "2a", 0.4593, 0.2377, 0.7199], ["C", "2a", 0.4914, 0.0392, 0.8279], ["H", "2a", 0.0871, 0.7155, 0.9181], ["H", "2a", 0.1461, 0.9113, 0.0494], ["H", "2a", 0.0998, 0.63, 0.5918], ["H", "2a", 0.1088, 0.4852, 0.2751], ["H", "2a", 0.1819, 0.1279, 0.7145], ["H", "2a", 0.1819, 0.3394, 0.5659], ["H", "2a", 0.2235, 0.7407, 0.3101], ["H", "2a", 0.2574, 0.2476, 0.0322], ["H", "2a", 0.296, 0.5334, 0.7319], ["H", "2a", 0.2616, 0.2473, 0.4007], ["H", "2a", 0.3609, 0.7995, 0.7902], ["H", "2a", 0.3946, 0.633, 0.4587], ["H", "2a", 0.3762, 0.1167, 0.1356], ["H", "2a", 0.4133, 0.3702, 0.4974], ["H", "2a", 0.4479, 0.9924, 0.6822], ["H", "2a", 0.4866, 0.9814, 0.9504], ["O", "2a", 0.1261, 0.9547, 0.413], ["O", "2a", 0.4538, 0.8151, 0.1078]], "relaxed_in": "r²SCAN+rVV10", "starting_structure": "a measured one from the Crystallography Open Database"}, "values": {"refractive_index_at_long_wavelengths": 1.66, "electronic_permittivity": 2.75, "refractive_index_at_589_nm": 1.68, "refractive_index_at_589_nm_by_polarisation": {"at 18° from a": 1.62, "along b": 1.63, "at 37° from c": 1.79}, "birefringence_at_long_wavelengths": 0.14, "birefringence_at_589_nm": 0.162, "abbe_number": 41, "onset_of_direct_absorption_at_1_per_μm_eV": 4.5, "onset_above_band_gap_eV": 0.14, "onset_of_direct_absorption_at_10_per_μm_eV": 5.01, "direct_absorption_at_589_nm_per_μm": 0, "efficiency_of_an_ideal_solar_cell_0.5_μm_thick_by_direct_absorption_percent": 0.0}, "ground_state": {"method": "r²SCAN+rVV10", "program": "dft", "energy_above_hull_meV_per_atom": 154, "magnetic_order": "none"}, "notes_on_the_results": {"notes": ["Every transition is moved up by 1.27 eV, which makes the least direct gap 4.45 eV, as in HSE06. The band gap in HSE06 is 4.36 eV, and without phonons nothing is absorbed between the two.", "The transition across r²SCAN+rVV10's least direct gap, at Γ, is weak: its Kane energy 2|p|²/m is 0.02 eV, as a mean over polarisations. The first transition at that point whose mean Kane energy is 1 eV or more lies 0.98 eV higher.", "Some polarisation reaches 1 per μm at 4.47 eV, but from 4.72 to 4.94 eV none does, and only at 5.01 eV do they all. The first polarisation lies at 37° from c and the last at 19° from a, 89° apart. In between, the strongest absorption falls back to 0.00 per μm, at 4.83 eV.", "Up to 11 eV, the mean ε₂, smoothed by 0.1 eV, has peaks of 0.53 at 5.1 eV and 4.4 at 5.5 eV.", "A weaker band lies below the main absorption, and the onset at 1 per μm may be either's.", "The remaining notes are on the crystal's structure and ground state.", "Its volume ends 8% smaller than in the measured structure from which it began. The calculation leaves out thermal and zero-point expansion."]}, "run_times": {"this_property": ["HSE06 single point with band energies (62 atoms, 12 k-points, bands at 8 k-points): 56 s on 16 vCPUs (Intel Xeon).", "r²SCAN+rVV10 single point with independent-particle optics (62 atoms, 40 k-points, 214 bands, k·p interpolation between the k-points): 89 s on 16 vCPUs (Intel Xeon).", "r²SCAN+rVV10 single point with independent-particle optics (62 atoms, 40 k-points, 1 k-point for the optics, 83 empty bands): 62 s on 16 vCPUs (Intel Xeon).", "Together these used 55 vCPU-minutes."]}}